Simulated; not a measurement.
{"series": "on α-cristobalite SiO₂(101) with 4.9 single silanols per nm²: first Hf(MeCp)₂Me(OMe) binds at O–H and loses Me as CH₄; and in this step H₂O replaces the grafted group's OMe with OH, releasing MeOH, with or without a helper, whose own adsorption counts in energies from the gas", "what_changes": "the helping molecule", "about": "These values are gathered from the members' own records, and the series may have further members that aren't given here. A pair of members is compared in the methods that have both. The methods disagree on it if two put it in opposite orders, each by more than any stated margin, and it's otherwise too close to tell if one is within that margin. Signs are counted likewise. A percentage is null where the mean size is within the margin. Agreement between methods doesn't show that they're right.", "quantities": [{"quantity": "the barrier from the lowest earlier minimum on the surface to the saddle, in eV", "methods_and_checks": ["Plane-wave PAW DFT on slabs in the DFT code, with no zero-point terms. A learned potential proposed the structures, r²SCAN+rVV10 converged them, and any other method is a single point on those. This sort of step missed our check against measurements. Against 4 measured apparent activation energies, of silanes with silica's OH and of water with Al–CH₃, with zero-point terms added, r²SCAN+rVV10 was off by 0.27 eV on average (31% of their mean size), and too low in 2. On the same structures the error was 0.26 eV (30%) in HSE06-D3(BJ), 0.28 eV (33%) in rev-vdW-DF2, 0.48 eV (56%) in RPBE. Of 5 differences over 0.3 eV between those cases, r²SCAN+rVV10 had the right sign in 3, and was off by 0.45 eV (55%) on average. One reference was measured in supercritical CO₂, and one is our slope through two measured rates. No barrier of a metal precursor, or on a nitride, was checked. As a rough test of energies, one molecule's ligand exchanges in r²SCAN+rVV10 released this share of a whole cycle's measured heat, which includes the film's condensation: 72% for Al₂O₃. RPBE has no dispersion term, so can put a state that dispersion binds, as it does a large adsorbed molecule, far too high. The methods' agreement is therefore also counted without it."], "members": [{"member": "none", "note": "Its own record lists a doubt.", "r²SCAN+rVV10": 1.34, "HSE06-D3(BJ)": 1.48, "rev-vdW-DF2": 1.34, "RPBE": 1.65, "ωB97M-V": 1.45}, {"member": "one H₂O from the gas, which passes the proton on", "note": "Its own record lists a doubt.", "r²SCAN+rVV10": 0.84, "HSE06-D3(BJ)": 0.96, "rev-vdW-DF2": 0.86, "RPBE": 0.98, "ωB97M-V": 0.93}], "agreement": {"margin": 0.03, "all methods but RPBE": {"on_each_member's_sign": {"agree": 2, "disagree": 0}, "on_each_pair's_order": {"agree": 1, "disagree": 0}}, "all methods": {"on_each_member's_sign": {"agree": 2, "disagree": 0}, "on_each_pair's_order": {"agree": 1, "disagree": 0}}, "HSE06-D3(BJ) against r²SCAN+rVV10": {"on_each_member's_sign": {"agree": 2, "disagree": 0}, "on_each_pair's_order": {"agree": 1, "disagree": 0}, "mean_difference": 0.13, "mean_absolute_difference_as_percent_of_the_mean_size": 11.9, "mean_absolute_difference_in_changes_between_members_as_percent_of_their_mean_size": 4.0}, "rev-vdW-DF2 against r²SCAN+rVV10": {"on_each_member's_sign": {"agree": 2, "disagree": 0}, "on_each_pair's_order": {"agree": 1, "disagree": 0}, "mean_difference": 0.01, "mean_absolute_difference_as_percent_of_the_mean_size": 0.9, "mean_absolute_difference_in_changes_between_members_as_percent_of_their_mean_size": 4.0}, "ωB97M-V against r²SCAN+rVV10": {"on_each_member's_sign": {"agree": 2, "disagree": 0}, "on_each_pair's_order": {"agree": 1, "disagree": 0}, "mean_difference": 0.1, "mean_absolute_difference_as_percent_of_the_mean_size": 9.2, "mean_absolute_difference_in_changes_between_members_as_percent_of_their_mean_size": 4.0}, "RPBE against r²SCAN+rVV10": {"on_each_member's_sign": {"agree": 2, "disagree": 0}, "on_each_pair's_order": {"agree": 1, "disagree": 0}, "mean_difference": 0.225, "mean_absolute_difference_as_percent_of_the_mean_size": 20.6, "mean_absolute_difference_in_changes_between_members_as_percent_of_their_mean_size": 34.0}}}, {"quantity": "the largest rise on the whole way from the reactants to the products, any desorption included, in eV", "methods_and_checks": ["Plane-wave PAW DFT on slabs in the DFT code, with no zero-point terms. A learned potential proposed the structures, r²SCAN+rVV10 converged them, and any other method is a single point on those. This sort of step missed our check against measurements. Against 4 measured apparent activation energies, of silanes with silica's OH and of water with Al–CH₃, with zero-point terms added, r²SCAN+rVV10 was off by 0.27 eV on average (31% of their mean size), and too low in 2. On the same structures the error was 0.26 eV (30%) in HSE06-D3(BJ), 0.28 eV (33%) in rev-vdW-DF2, 0.48 eV (56%) in RPBE. Of 5 differences over 0.3 eV between those cases, r²SCAN+rVV10 had the right sign in 3, and was off by 0.45 eV (55%) on average. One reference was measured in supercritical CO₂, and one is our slope through two measured rates. No barrier of a metal precursor, or on a nitride, was checked. As a rough test of energies, one molecule's ligand exchanges in r²SCAN+rVV10 released this share of a whole cycle's measured heat, which includes the film's condensation: 72% for Al₂O₃. RPBE has no dispersion term, so can put a state that dispersion binds, as it does a large adsorbed molecule, far too high. The methods' agreement is therefore also counted without it."], "members": [{"member": "none", "note": "Its own record lists a doubt.", "r²SCAN+rVV10": 1.34, "HSE06-D3(BJ)": 1.48, "rev-vdW-DF2": 1.34, "RPBE": 1.65, "ωB97M-V": 1.45}, {"member": "one H₂O from the gas, which passes the proton on", "note": "Its own record lists a doubt.", "r²SCAN+rVV10": 1.6, "HSE06-D3(BJ)": 1.49, "rev-vdW-DF2": 1.47, "RPBE": 0.98, "ωB97M-V": 1.5}], "agreement": {"margin": 0.03, "all methods but RPBE": {"on_each_member's_sign": {"agree": 2, "disagree": 0}, "on_each_pair's_order": {"agree": 0, "disagree": 0, "too_close_to_tell": 1}}, "all methods": {"on_each_member's_sign": {"agree": 2, "disagree": 0}, "on_each_pair's_order": {"agree": 0, "disagree": 1}}, "HSE06-D3(BJ) against r²SCAN+rVV10": {"on_each_member's_sign": {"agree": 2, "disagree": 0}, "on_each_pair's_order": {"agree": 0, "disagree": 0, "too_close_to_tell": 1}, "mean_difference": 0.015, "mean_absolute_difference_as_percent_of_the_mean_size": 8.5, "mean_absolute_difference_in_changes_between_members_as_percent_of_their_mean_size": 96.2}, "rev-vdW-DF2 against r²SCAN+rVV10": {"on_each_member's_sign": {"agree": 2, "disagree": 0}, "on_each_pair's_order": {"agree": 1, "disagree": 0}, "mean_difference": -0.065, "mean_absolute_difference_as_percent_of_the_mean_size": 4.4, "mean_absolute_difference_in_changes_between_members_as_percent_of_their_mean_size": 50.0}, "ωB97M-V against r²SCAN+rVV10": {"on_each_member's_sign": {"agree": 2, "disagree": 0}, "on_each_pair's_order": {"agree": 1, "disagree": 0}, "mean_difference": 0.005, "mean_absolute_difference_as_percent_of_the_mean_size": 7.1, "mean_absolute_difference_in_changes_between_members_as_percent_of_their_mean_size": 80.8}, "RPBE against r²SCAN+rVV10": {"on_each_member's_sign": {"agree": 2, "disagree": 0}, "on_each_pair's_order": {"agree": 0, "disagree": 1}, "mean_difference": -0.155, "mean_absolute_difference_as_percent_of_the_mean_size": 31.6, "mean_absolute_difference_in_changes_between_members_as_percent_of_their_mean_size": 357.7}}}, {"quantity": "the saddle's energy from the gas, in eV", "methods_and_checks": ["Plane-wave PAW DFT on slabs in the DFT code, with no zero-point terms. A learned potential proposed the structures, r²SCAN+rVV10 converged them, and any other method is a single point on those. This sort of step missed our check against measurements. Against 4 measured apparent activation energies, of silanes with silica's OH and of water with Al–CH₃, with zero-point terms added, r²SCAN+rVV10 was off by 0.27 eV on average (31% of their mean size), and too low in 2. On the same structures the error was 0.26 eV (30%) in HSE06-D3(BJ), 0.28 eV (33%) in rev-vdW-DF2, 0.48 eV (56%) in RPBE. Of 5 differences over 0.3 eV between those cases, r²SCAN+rVV10 had the right sign in 3, and was off by 0.45 eV (55%) on average. One reference was measured in supercritical CO₂, and one is our slope through two measured rates. No barrier of a metal precursor, or on a nitride, was checked. As a rough test of energies, one molecule's ligand exchanges in r²SCAN+rVV10 released this share of a whole cycle's measured heat, which includes the film's condensation: 72% for Al₂O₃. RPBE has no dispersion term, so can put a state that dispersion binds, as it does a large adsorbed molecule, far too high. The methods' agreement is therefore also counted without it."], "members": [{"member": "none", "note": "Its own record lists a doubt.", "r²SCAN+rVV10": 0.58, "HSE06-D3(BJ)": 0.73, "rev-vdW-DF2": 0.64, "RPBE": 1.28, "ωB97M-V": 0.77}, {"member": "one H₂O from the gas, which passes the proton on", "note": "Its own record lists a doubt.", "r²SCAN+rVV10": -0.42, "HSE06-D3(BJ)": -0.23, "rev-vdW-DF2": -0.29, "RPBE": 0.45, "ωB97M-V": -0.21}], "agreement": {"margin": 0.03, "all methods but RPBE": {"on_each_member's_sign": {"agree": 2, "disagree": 0}, "on_each_pair's_order": {"agree": 1, "disagree": 0}}, "all methods": {"on_each_member's_sign": {"agree": 1, "disagree": 1}, "on_each_pair's_order": {"agree": 1, "disagree": 0}}, "HSE06-D3(BJ) against r²SCAN+rVV10": {"on_each_member's_sign": {"agree": 2, "disagree": 0}, "on_each_pair's_order": {"agree": 1, "disagree": 0}, "mean_difference": 0.17, "mean_absolute_difference_as_percent_of_the_mean_size": 34.0, "mean_absolute_difference_in_changes_between_members_as_percent_of_their_mean_size": 4.0}, "rev-vdW-DF2 against r²SCAN+rVV10": {"on_each_member's_sign": {"agree": 2, "disagree": 0}, "on_each_pair's_order": {"agree": 1, "disagree": 0}, "mean_difference": 0.095, "mean_absolute_difference_as_percent_of_the_mean_size": 19.0, "mean_absolute_difference_in_changes_between_members_as_percent_of_their_mean_size": 7.0}, "ωB97M-V against r²SCAN+rVV10": {"on_each_member's_sign": {"agree": 2, "disagree": 0}, "on_each_pair's_order": {"agree": 1, "disagree": 0}, "mean_difference": 0.2, "mean_absolute_difference_as_percent_of_the_mean_size": 40.0, "mean_absolute_difference_in_changes_between_members_as_percent_of_their_mean_size": 2.0}, "RPBE against r²SCAN+rVV10": {"on_each_member's_sign": {"agree": 1, "disagree": 1}, "on_each_pair's_order": {"agree": 1, "disagree": 0}, "mean_difference": 0.785, "mean_absolute_difference_as_percent_of_the_mean_size": 157.0, "mean_absolute_difference_in_changes_between_members_as_percent_of_their_mean_size": 17.0}}}, {"quantity": "the adsorption energy, in eV", "methods_and_checks": ["Plane-wave PAW DFT on slabs in the DFT code, with no zero-point terms. A learned potential proposed the structures, r²SCAN+rVV10 converged them, and any other method is a single point on those. This sort of step missed our check against measurements. Against 4 measured apparent activation energies, of silanes with silica's OH and of water with Al–CH₃, with zero-point terms added, r²SCAN+rVV10 was off by 0.27 eV on average (31% of their mean size), and too low in 2. On the same structures the error was 0.26 eV (30%) in HSE06-D3(BJ), 0.28 eV (33%) in rev-vdW-DF2, 0.48 eV (56%) in RPBE. Of 5 differences over 0.3 eV between those cases, r²SCAN+rVV10 had the right sign in 3, and was off by 0.45 eV (55%) on average. One reference was measured in supercritical CO₂, and one is our slope through two measured rates. No barrier of a metal precursor, or on a nitride, was checked. As a rough test of energies, one molecule's ligand exchanges in r²SCAN+rVV10 released this share of a whole cycle's measured heat, which includes the film's condensation: 72% for Al₂O₃. RPBE has no dispersion term, so can put a state that dispersion binds, as it does a large adsorbed molecule, far too high. The methods' agreement is therefore also counted without it."], "members": [{"member": "none", "note": "Its own record lists a doubt.", "r²SCAN+rVV10": -0.76, "HSE06-D3(BJ)": -0.75, "rev-vdW-DF2": -0.7, "RPBE": -0.36, "ωB97M-V": -0.68}, {"member": "one H₂O from the gas, which passes the proton on", "note": "Its own record lists a doubt.", "r²SCAN+rVV10": -1.26, "HSE06-D3(BJ)": -1.19, "rev-vdW-DF2": -1.15, "RPBE": -0.53, "ωB97M-V": -1.14}], "agreement": {"margin": 0.03, "all methods but RPBE": {"on_each_member's_sign": {"agree": 2, "disagree": 0}, "on_each_pair's_order": {"agree": 1, "disagree": 0}}, "all methods": {"on_each_member's_sign": {"agree": 2, "disagree": 0}, "on_each_pair's_order": {"agree": 1, "disagree": 0}}, "HSE06-D3(BJ) against r²SCAN+rVV10": {"on_each_member's_sign": {"agree": 2, "disagree": 0}, "on_each_pair's_order": {"agree": 1, "disagree": 0}, "mean_difference": 0.04, "mean_absolute_difference_as_percent_of_the_mean_size": 4.0, "mean_absolute_difference_in_changes_between_members_as_percent_of_their_mean_size": 12.0}, "rev-vdW-DF2 against r²SCAN+rVV10": {"on_each_member's_sign": {"agree": 2, "disagree": 0}, "on_each_pair's_order": {"agree": 1, "disagree": 0}, "mean_difference": 0.085, "mean_absolute_difference_as_percent_of_the_mean_size": 8.4, "mean_absolute_difference_in_changes_between_members_as_percent_of_their_mean_size": 10.0}, "ωB97M-V against r²SCAN+rVV10": {"on_each_member's_sign": {"agree": 2, "disagree": 0}, "on_each_pair's_order": {"agree": 1, "disagree": 0}, "mean_difference": 0.1, "mean_absolute_difference_as_percent_of_the_mean_size": 9.9, "mean_absolute_difference_in_changes_between_members_as_percent_of_their_mean_size": 8.0}, "RPBE against r²SCAN+rVV10": {"on_each_member's_sign": {"agree": 2, "disagree": 0}, "on_each_pair's_order": {"agree": 1, "disagree": 0}, "mean_difference": 0.565, "mean_absolute_difference_as_percent_of_the_mean_size": 55.9, "mean_absolute_difference_in_changes_between_members_as_percent_of_their_mean_size": 66.0}}}, {"quantity": "the reaction energy, in eV", "methods_and_checks": ["Plane-wave PAW DFT on slabs in the DFT code, with no zero-point terms. A learned potential proposed the structures, r²SCAN+rVV10 converged them, and any other method is a single point on those. This sort of step missed our check against measurements. Against 4 measured apparent activation energies, of silanes with silica's OH and of water with Al–CH₃, with zero-point terms added, r²SCAN+rVV10 was off by 0.27 eV on average (31% of their mean size), and too low in 2. On the same structures the error was 0.26 eV (30%) in HSE06-D3(BJ), 0.28 eV (33%) in rev-vdW-DF2, 0.48 eV (56%) in RPBE. Of 5 differences over 0.3 eV between those cases, r²SCAN+rVV10 had the right sign in 3, and was off by 0.45 eV (55%) on average. One reference was measured in supercritical CO₂, and one is our slope through two measured rates. No barrier of a metal precursor, or on a nitride, was checked. As a rough test of energies, one molecule's ligand exchanges in r²SCAN+rVV10 released this share of a whole cycle's measured heat, which includes the film's condensation: 72% for Al₂O₃. RPBE has no dispersion term, so can put a state that dispersion binds, as it does a large adsorbed molecule, far too high. The methods' agreement is therefore also counted without it."], "members": [{"member": "none", "note": "Its own record lists a doubt.", "r²SCAN+rVV10": -0.07, "HSE06-D3(BJ)": -0.09, "rev-vdW-DF2": -0.07, "RPBE": -0.41, "ωB97M-V": -0.03}, {"member": "one H₂O from the gas, which passes the proton on", "note": "Its own record lists a doubt.", "r²SCAN+rVV10": -0.07, "HSE06-D3(BJ)": -0.09, "rev-vdW-DF2": -0.07, "RPBE": -0.41, "ωB97M-V": -0.03}], "agreement": {"margin": 0.03, "all methods but RPBE": {"on_each_member's_sign": {"agree": 0, "disagree": 0, "too_close_to_tell": 2}, "on_each_pair's_order": {"agree": 0, "disagree": 0, "too_close_to_tell": 1}}, "all methods": {"on_each_member's_sign": {"agree": 0, "disagree": 0, "too_close_to_tell": 2}, "on_each_pair's_order": {"agree": 0, "disagree": 0, "too_close_to_tell": 1}}, "HSE06-D3(BJ) against r²SCAN+rVV10": {"on_each_member's_sign": {"agree": 2, "disagree": 0}, "on_each_pair's_order": {"agree": 0, "disagree": 0, "too_close_to_tell": 1}, "mean_difference": -0.02, "mean_absolute_difference_as_percent_of_the_mean_size": 28.6, "mean_absolute_difference_in_changes_between_members_as_percent_of_their_mean_size": null}, "rev-vdW-DF2 against r²SCAN+rVV10": {"on_each_member's_sign": {"agree": 2, "disagree": 0}, "on_each_pair's_order": {"agree": 0, "disagree": 0, "too_close_to_tell": 1}, "mean_difference": 0.0, "mean_absolute_difference_as_percent_of_the_mean_size": 0.0, "mean_absolute_difference_in_changes_between_members_as_percent_of_their_mean_size": null}, "ωB97M-V against r²SCAN+rVV10": {"on_each_member's_sign": {"agree": 0, "disagree": 0, "too_close_to_tell": 2}, "on_each_pair's_order": {"agree": 0, "disagree": 0, "too_close_to_tell": 1}, "mean_difference": 0.04, "mean_absolute_difference_as_percent_of_the_mean_size": 57.1, "mean_absolute_difference_in_changes_between_members_as_percent_of_their_mean_size": null}, "RPBE against r²SCAN+rVV10": {"on_each_member's_sign": {"agree": 2, "disagree": 0}, "on_each_pair's_order": {"agree": 0, "disagree": 0, "too_close_to_tell": 1}, "mean_difference": -0.34, "mean_absolute_difference_as_percent_of_the_mean_size": 485.7, "mean_absolute_difference_in_changes_between_members_as_percent_of_their_mean_size": null}}}]}